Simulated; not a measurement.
{"formula": "BaTm2O4", "space_group": "Pnma", "property": "Bader charges", "method": {"name": "r²SCAN, with Bader's analysis of the density", "program": "our DFT code", "known_error": "In our tests on ten compounds of lanthanides with 4f in the core, our DFT code's charge on the lanthanide was 0.03 to 0.08 e higher than VASP's, and no other element's differed by more."}, "notes": ["A Bader charge is not an oxidation state: in a salt it's usually smaller, and in an alloy it also counts how the atoms share the space.", "Our own script averages the atoms' charges, and gives any maximum of the density on a bond between two like atoms of a non-metal or metalloid to those atoms.", "The remaining notes are on the crystal's structure and ground state.", "Tm is calculated as trivalent, with its 4f electrons held in the core, so their moment and levels are left out. Its PAW file is pslibrary's, regenerated with an added f projector that was set by agreement with VASP.", "Tm's empty 4f level may really lie below the conduction band, and narrow the gap.", "The gap in r²SCAN is usually too narrow, unless a real 4f level lies inside it."], "caution": "The crystal's structure or ground state is in some doubt; see the notes after the results.", "structure": {"cell": {"a": 10.304, "b": 3.39, "c": 11.943}, "sites": [["Ba", "4c", 0.2466, 0.25, 0.1497], ["Tm", "4c", 0.0725, 0.25, 0.3894], ["Tm", "4c", 0.0781, 0.25, 0.892], ["O", "4c", 0.0695, 0.25, 0.5737], ["O", "4c", 0.2908, 0.25, 0.8453], ["O", "4c", 0.3866, 0.25, 0.5176], ["O", "4c", 0.4808, 0.25, 0.2828]], "relaxed_in": "r²SCAN", "starting_structure": "a calculated one from the Materials Project"}, "values": {"mean_charges_e": {"Ba": 1.51, "Tm": 2.16, "O": -1.46}, "mean_basin_volumes_Å3": {"Ba": 21.8, "Tm": 12.4, "O": 14.4}}, "ground_state": {"method": "r²SCAN", "program": "our DFT code", "energy_above_hull_meV_per_atom": 0, "magnetic_order_without_4f_moments": "none"}, "notes_on_the_results": {"notes": ["The remaining notes are on the crystal's structure and ground state.", "Learned potentials relaxed some other structures of this formula and put them higher, and DFT didn't calculate them, so one may still be lower."]}, "run_times": {"this_property": ["Our DFT code, r²SCAN single point with Bader charges (28 atoms, 96 k-points): 18 s on 16 vCPUs (AMD EPYC)."]}}